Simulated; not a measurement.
{"formula": "GdRu2CP", "space_group": "Cmcm", "property": "band gap", "method": {"name": "HSE06, without phonons or spin–orbit coupling", "program": "dft", "known_error": "In our tests HSE06 closed several narrow gaps, of up to 0.3 eV, and an optical one of 0.75 eV. A zero can also be false where the real crystal has a lower symmetry."}, "notes": ["The run keeps the crystal's symmetry, so it could miss a gap that needs orbitals or charges to order.", "The remaining notes are on the crystal's structure and ground state.", "r²SCAN can choose the wrong magnetic order in a metal."], "structure": {"cell": {"a": 3.809, "b": 10.951, "c": 7.056}, "sites": [["Gd", "4c", 0, 0.4548, 0.25], ["Ru", "8f", 0, 0.166, 0.0539], ["C", "4a", 0, 0, 0], ["P", "4c", 0, 0.7304, 0.25]], "relaxed_in": "r²SCAN", "starting_structure": "a calculated one, made by putting other elements into a structure from the Materials Project or the Crystallography Open Database and relaxing it with the learned potential PET-OMat"}, "values": {"band_gap_eV": 0.0}, "ground_state": {"method": "r²SCAN", "program": "dft", "energy_above_hull_meV_per_atom": 0, "band_gap_eV": 0.0, "magnetic_order": "antiferromagnetic"}, "run_times": {"this_property": ["HSE06 single point with band energies, 2 runs (10 atoms, 96 k-points, bands at 11 k-points, spin-polarised): 2.1 to 2.3 min each on 16 vCPUs (Intel Xeon).", "PBEsol+U single point, 2 runs (10 atoms, 24 k-points, spin-polarised): 13 to 14 s each on 4 vCPUs (Intel Xeon).", "PBEsol+U search for the lowest filling of the orbitals (10 atoms, 24 k-points, spin-polarised, light settings): 17 s on 4 vCPUs (Intel Xeon).", "Together these used 74 vCPU-minutes."]}}